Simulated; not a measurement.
{"material": "Ta₂Co on GaN(10-10)", "family": "contacts to nitride semiconductors", "design": {"semiconductor": "GaN", "face": "(10-10)", "contact": "Ta2Co"}, "name": "Ta₂Co on GaN(10-10)", "semiconductor": "GaN", "semiconductor_face": "(10-10)", "contact": "Ta2Co", "contact_structure": "relaxed from COD 1524529", "contact_space_group": "I4/mcm", "spin": "none, so any magnetic order is left out", "terminating_element": null, "segregated_element": null, "method": "Periodic cells of alternating semiconductor and contact, each with two interfaces and its own orientation of the contact, which takes the strain. The learned potential PET-MAD chose each cell's endings and arrangement. Our DFT code then relaxed all but the semiconductor's middle in r²SCAN (PAW, 480 eV). A barrier joins r²SCAN's Fermi level to the bulk's HSE06 band edges through the electrostatic potential in that middle, with spin–orbit coupling in the valence edge. It and the interface energy are means of the cell's two interfaces. The interface energy is against the bulk semiconductor and the strained contact, whose strain energy is the learned potential's, at the chemical potentials given, which are in the middle of any range that is left free, and against the pure element for any added atoms. That with no reservoir has each cell at the potentials that favour it least, of those that the two crystals allow. A relaxation has settled once its forces are under 0.12 eV/Å and the next step promises under 0.03 eV, or once they are under 0.35 eV/Å and two steps have gained under 0.03 eV.", "check_against_measurements": {"summary": "This method failed its comparison with measurements on such contacts. Against published electron barriers of 13 contacts on GaN and AlN, it was 1.16 eV off (root mean square), though studies of n-type and p-type layers differ by more than that among themselves. Within one study, the difference between two contacts was 1.00 eV off, which is worse than the 0.42 eV of predicting none. AlGaN₂, BN, most compounds and interface energies are unchecked. That comparison came before the search was made to favour stoichiometric faces, and a rerun of most of its cases was still worse than predicting none. The calculated gaps of GaN and AlN are 3.15 and 5.61 eV, against a measured 3.43 (Liu et al., MRS Proceedings) and 6.02 (Physical Review B 82, 075208, 2010). So these values are this method's, and aren't known to be a real contact's.", "properties": {}}, "notes": ["with one cell, the barrier is that of the arrangement found, and another search could give a different one", "every interface is clean and at 0 K; the search lets the outer 3 to 4 Å of each crystal mix, which for a reactive metal can take up most or all of the contact, as that may be only 11 Å thick", "the search is short and can miss the lowest arrangement, and the barriers have no image lowering or band bending", "the k-mesh is shifted to leave out the zone's centre, so states at a band's very edge aren't sampled; a negative barrier means that the Fermi level lies in the band, and its size is rough", "VASP supplied the band edges' small steps from the k-mesh to the true extrema, and the spin–orbit shift", "in choosing the cells, any more or less N than a stoichiometric face has was priced at whichever end of the semiconductor's range of chemical potentials favours it least"], "electron_barrier_eV": 0.65, "hole_barrier_eV": 2.5, "hse06_band_gap_eV": 3.15, "interface_energy_J_per_m2": 0.93, "interface_energy_with_no_reservoir_J_per_m2": 1.28, "values_are": "means over the cells", "cells_without_a_result": 0, "barrier_standard_error_eV": 0.27, "barrier_standard_error_is": "from the 0.27 eV by which such a contact's cells usually scatter", "chemical_potentials_against_the_elements_eV": {"Ga": -0.65, "N": -0.65, "Ta": -0.14, "Co": -0.28}, "cells": [{"contact_face": "(100)", "contact_strains_percent": [4.9, 4.6], "area_angstrom2": 33.1, "formula": "Co9Ga29N31Ta17", "electron_barrier_eV": 0.65, "hole_barrier_eV": 2.5, "interface_energy_J_per_m2": 0.93, "rough_electron_barriers_at_the_semiconductors_upper_and_lower_faces_from_the_field_in_its_middle_eV": [0.85, 0.45], "k_mesh": [6, 4, 1], "largest_force_eV_per_angstrom": 0.114, "relaxation_settled": true, "thickest_mixed_layer_angstrom": 1.0, "contact_atoms": 26, "contact_atoms_over_3.6_angstrom_from_the_semiconductors": 12, "structure_from_the_learned_potential": {"lattice_angstrom": [[0.0, 5.194, 0.0], [-6.377, 0.0, 0.0], [0.317, -0.167, 33.253]], "species": ["Ta", "Ta", "Co", "Co", "Ta", "N", "Co", "Ta", "Ta", "N", "Ga", "N", "N", "Ga", "N", "N", "Ga", "Ga", "Ga", "N", "Ga", "N", "N", "N", "Ga", "Ga", "Ga", "N", "Ga", "N", "Ga", "N", "Ga", "N", "Ga", "N", "Ga", "N", "Ga", "N", "Ga", "N", "Ga", "N", "Ga", "N", "Ga", "N", "Ga", "N", "Ga", "N", "Ga", "N", "Ga", "N", "Ga", "N", "Ga", "Ga", "N", "N", "N", "Ga", "Ga", "N", "Ga", "N", "Ta", "Ta", "Co", "Co", "Ta", "Ta", "Ta", "Ta", "Co", "Co", "Ta", "Ta", "Ta", "Ta", "Co", "Co", "Ta", "Ta"], "cartesian_positions_angstrom": [[-1.26, 0.16, -15.122], [-3.521, 2.705, -14.939], [-5.719, 1.303, -13.821], [-5.934, 3.97, -13.776], [-3.355, 0.081, -13.138], [-3.14, 3.234, -12.919], [-1.052, 0.405, -12.555], [-1.351, 2.89, -12.2], [-4.784, 2.703, -11.977], [-4.739, 0.759, -11.87], [-1.615, 0.072, -10.294], [-1.579, 3.181, -10.192], [-4.788, 3.287, -10.052], [-4.813, 5.244, -10.024], [-3.171, 0.63, -9.205], [-0.047, 0.635, -9.184], [-3.144, 2.582, -9.177], [-0.033, 2.581, -9.157], [-3.176, 5.186, -7.348], [-3.176, 3.23, -7.37], [-0.016, 5.186, -7.336], [-0.009, 3.232, -7.355], [-4.782, 0.632, -6.454], [-1.599, 0.638, -6.431], [-4.779, 2.588, -6.438], [-1.595, 2.589, -6.416], [-4.782, 0.0, -4.593], [-4.782, 3.237, -4.613], [-1.595, -0.001, -4.582], [-1.595, 3.24, -4.6], [0.0, 2.599, -3.682], [0.0, 0.642, -3.682], [-3.188, 2.599, -3.682], [-3.188, 0.642, -3.682], [-3.188, 0.002, -1.841], [-3.188, 3.239, -1.841], [0.0, 0.002, -1.841], [0.0, 3.239, -1.841], [-4.783, 2.599, -0.92], [-4.783, 0.642, -0.92], [-1.594, 2.599, -0.92], [-1.594, 0.642, -0.92], [-1.594, 0.002, 0.92], [-1.594, 3.239, 0.92], [-4.783, 0.002, 0.92], [-4.783, 3.239, 0.92], [-3.188, 2.599, 1.841], [-3.188, 0.642, 1.841], [0.0, 2.599, 1.841], [0.0, 0.642, 1.841], [0.0, 0.002, 3.682], [0.0, 3.239, 3.682], [-3.188, 0.002, 3.682], [-3.188, 3.239, 3.682], [-1.587, 2.599, 4.593], [-1.581, 0.643, 4.608], [-4.787, 2.601, 4.591], [-4.797, 0.648, 4.591], [-4.802, 5.2, 6.402], [-1.576, 5.2, 6.431], [-1.562, 3.246, 6.456], [-4.809, 3.25, 6.447], [-3.194, 0.702, 7.199], [-3.158, 2.663, 7.397], [-0.003, 2.619, 7.422], [0.008, 0.634, 7.48], [-3.322, 0.013, 8.984], [-6.329, 3.233, 9.337], [-6.303, 0.052, 9.462], [-4.204, 2.738, 9.956], [-1.84, 3.67, 10.252], [-1.998, 1.149, 10.563], [-4.163, 0.045, 11.511], [-0.016, 2.487, 11.56], [-1.068, 5.081, 12.477], [-3.044, 2.616, 12.529], [-5.247, 1.237, 13.449], [-5.251, 3.841, 13.422], [-1.017, 2.542, 14.449], [-3.095, 5.115, 14.448], [-6.224, 5.125, 15.37], [-4.199, 2.529, 15.414], [-2.04, 3.809, 16.422], [-2.047, 1.268, 16.395], [-4.241, 5.105, 17.393], [-6.174, 2.55, 17.388]]}, "structure_relaxed_in_r2scan": {"lattice_angstrom": [[0.0, 5.194, 0.0], [-6.377, 0.0, 0.0], [0.342, -0.165, 33.21]], "species": ["Ta", "Ta", "Co", "Co", "Ta", "N", "Co", "Ta", "Ta", "N", "Ga", "N", "N", "Ga", "N", "N", "Ga", "Ga", "Ga", "N", "Ga", "N", "N", "N", "Ga", "Ga", "Ga", "N", "Ga", "N", "Ga", "N", "Ga", "N", "Ga", "N", "Ga", "N", "Ga", "N", "Ga", "N", "Ga", "N", "Ga", "N", "Ga", "N", "Ga", "N", "Ga", "N", "Ga", "N", "Ga", "N", "Ga", "N", "Ga", "Ga", "N", "N", "N", "Ga", "Ga", "N", "Ga", "N", "Ta", "Ta", "Co", "Co", "Ta", "Ta", "Ta", "Ta", "Co", "Co", "Ta", "Ta", "Ta", "Ta", "Co", "Co", "Ta", "Ta"], "cartesian_positions_angstrom": [[-1.28, 0.144, -15.136], [-3.567, 2.729, -14.978], [-5.788, 1.345, -13.839], [-5.959, 4.003, -13.831], [-3.413, 0.09, -13.158], [-3.144, 3.236, -12.968], [-1.104, 0.426, -12.577], [-1.349, 2.922, -12.228], [-4.817, 2.749, -11.999], [-4.701, 0.817, -11.829], [-1.606, 0.072, -10.31], [-1.564, 3.198, -10.185], [-4.782, 3.29, -10.049], [-4.807, 5.251, -10.028], [-3.165, 0.635, -9.194], [-0.039, 0.644, -9.177], [-3.138, 2.582, -9.199], [-0.029, 2.589, -9.166], [-3.171, 5.188, -7.359], [-3.172, 3.231, -7.37], [-0.014, 5.189, -7.346], [-0.005, 3.235, -7.345], [-4.778, 0.633, -6.448], [-1.596, 0.638, -6.425], [-4.774, 2.59, -6.445], [-1.593, 2.59, -6.422], [-4.782, 0.001, -4.601], [-4.78, 3.237, -4.609], [-1.595, -0.001, -4.588], [-1.595, 3.239, -4.596], [0.0, 2.599, -3.682], [0.0, 0.642, -3.682], [-3.188, 2.599, -3.682], [-3.188, 0.642, -3.682], [-3.188, 0.002, -1.841], [-3.188, 3.239, -1.841], [0.0, 0.002, -1.841], [0.0, 3.239, -1.841], [-4.783, 2.599, -0.92], [-4.783, 0.642, -0.92], [-1.594, 2.599, -0.92], [-1.594, 0.642, -0.92], [-1.594, 0.002, 0.92], [-1.594, 3.239, 0.92], [-4.783, 0.002, 0.92], [-4.783, 3.239, 0.92], [-3.188, 2.599, 1.841], [-3.188, 0.642, 1.841], [0.0, 2.599, 1.841], [0.0, 0.642, 1.841], [0.0, 0.002, 3.682], [0.0, 3.239, 3.682], [-3.188, 0.002, 3.682], [-3.188, 3.239, 3.682], [-1.589, 2.599, 4.611], [-1.577, 0.643, 4.602], [-4.786, 2.6, 4.606], [-4.798, 0.648, 4.577], [-4.802, 5.195, 6.398], [-1.564, 5.197, 6.441], [-1.558, 3.244, 6.462], [-4.803, 3.247, 6.447], [-3.192, 0.684, 7.169], [-3.153, 2.649, 7.423], [0.004, 2.613, 7.434], [0.025, 0.635, 7.48], [-3.357, 0.042, 8.969], [-6.367, 3.25, 9.341], [-6.296, 0.043, 9.485], [-4.148, 2.721, 9.972], [-1.855, 3.707, 10.215], [-1.996, 1.171, 10.519], [-4.158, 0.045, 11.493], [-0.051, 2.507, 11.514], [-1.084, 5.115, 12.472], [-3.023, 2.618, 12.503], [-5.26, 1.268, 13.396], [-5.256, 3.848, 13.363], [-1.014, 2.573, 14.403], [-3.098, 5.149, 14.388], [-6.223, 5.155, 15.348], [-4.217, 2.559, 15.367], [-2.063, 3.832, 16.387], [-2.076, 1.286, 16.374], [-4.258, 5.142, 17.336], [-6.191, 2.534, 17.314]]}}], "notes_on_the_results": {"notes": ["the search could add or remove atoms at the chemical potentials given, as if from a reservoir, and the interface energy includes what that gained; had the two crystals been their only source, with pure elements left over, the same cells would give 1.28 J/m², or less if those elements reacted in turn"]}, "run_times": ["structure search with the learned potential PET-MAD (86 atoms): 497 s on 16 vCPUs (AMD EPYC).", "r²SCAN relaxation in our DFT code (86 atoms): 105 s on 16 vCPUs (Intel Xeon).", "r²SCAN single point in our DFT code (86 atoms): 584 s on 16 vCPUs (Intel Xeon)."]}